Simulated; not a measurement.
{"formula": "Ba3CdTa2O9", "space_group": "P-3m1", "property": "electronic permittivity and Born charges", "method": {"name": "HSE06 perturbation theory, with the ions held, on the structure from r²SCAN", "program": "dft", "known_error": "In our tests of HSE06 on 19 crystals without moments, the electronic permittivity was typically 2% from the measured one, and at worst 35% too low."}, "notes": ["The indices and the reflectance, at normal incidence, hold well below the gap and above the vibrations, and the polarisability is by Clausius and Mossotti's relation. A single permittivity is a mean over directions, and the single index and the reflectance follow from the mean electronic permittivity. The principal indices are listed lowest first, and the birefringence is their spread.", "Tensors have x along a and y in the plane of a and b, and a Born tensor is that of the atom at its site's listed position, with a row for each direction of the field. An element's sites are numbered in the structure's order.", "The structure's stability wasn't tested in HSE06.", "The values leave out spin–orbit coupling.", "The remaining notes are on the crystal's structure and ground state.", "In a wide-gap oxide of Ti, V, Nb, Ta, Mo or W, the gap in r²SCAN is typically 0 to 15% below the measured edge of absorption, by our tests.", "With spin–orbit coupling a gap in r²SCAN is usually too narrow, so it needn't be nearer the real one than the gap without."], "values": {"electronic_permittivity": 4.16, "refractive_index": 2.04, "principal_refractive_indices": [2.025, 2.046, 2.046], "birefringence": 0.021, "reflectance_below_the_gap": 0.117, "electronic_polarisability_Å3_per_formula_unit": 26.7, "electronic_permittivity_tensor": [[4.19, 0, 0], [0, 4.19, 0], [0, 0, 4.1]], "born_charges_e": [{"site": "Ba1", "mean": 2.74, "tensor": [[2.96, 0, 0], [0, 2.96, 0], [0, 0, 2.32]]}, {"site": "Ba2", "mean": 2.78, "tensor": [[2.7, 0, 0], [0, 2.7, 0], [0, 0, 2.96]]}, {"site": "Cd", "mean": 2.9, "tensor": [[2.83, 0, 0], [0, 2.83, 0], [0, 0, 3.06]]}, {"site": "Ta", "mean": 6.58, "tensor": [[6.77, 0, 0], [0, 6.77, 0], [0, 0, 6.19]]}, {"site": "O1", "mean": -2.91, "tensor": [[-1.87, 0, 0], [0, -4.06, -1.54], [0, -1.45, -2.8]]}, {"site": "O2", "mean": -2.61, "tensor": [[-2.99, 0.62, -0.83], [0.62, -2.28, 0.48], [-0.82, 0.47, -2.55]]}]}, "structure": {"cell": {"a": 5.885, "c": 7.273}, "sites": [["Ba", "1a", 0, 0, 0], ["Ba", "2d", "1/3", "2/3", 0.3369], ["Cd", "1b", 0, 0, 0.5], ["Ta", "2d", "1/3", "2/3", 0.832], ["O", "3e", 0.5, 0, 0], ["O", "6i", 0.1767, 0.8233, 0.6864]], "relaxed_in": "r²SCAN", "starting_structure": "a calculated one from the Materials Project"}, "ground_state": {"method": "r²SCAN", "program": "dft", "energy_above_hull_meV_per_atom": 0, "magnetic_order": "none"}, "run_times": {"this_property": ["HSE06 single point (15 atoms, 18 k-points): 10 s on 16 vCPUs (AMD EPYC).", "HSE06 DFPT permittivity and Born charges with their ground state (15 atoms, 18 k-points, further k-points of its own for the field's response): 56 s on 16 vCPUs (AMD EPYC).", "Together these used 18 vCPU-minutes."]}}